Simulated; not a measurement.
{"formula": "ScTc2", "space_group": "P6_3/mmc", "property": "plasma frequency and Fermi velocity", "method": {"name": "r²SCAN", "program": "The DFT code and BoltzTraP2 26.3.1", "known_error": "In our tests on 28 metals, its plasma frequencies missed the measured ones by 13% in the median and were mostly too high, most of all in the magnets Fe and FeSn, at 1.7 and 2.6 times the measured."}, "notes": ["BoltzTraP2 interpolated the bands from 10032 irreducible k-points. The sums over the Fermi surface are at 300 K, without spin–orbit coupling. The plasma frequency is Drude's, unscreened. All electrons are taken to have one mean free path λ, which isn't calculated. Correlations that make electrons heavier are left out."], "values": {"plasma_frequency_eV": 4.35, "rms_fermi_velocity_1e5_m_per_s": 3.36, "resistivity_times_mean_free_path_1e-16_ohm_m2": 9.91, "lowest_plasma_frequency_eV": 4.34, "highest_plasma_frequency_eV": 4.38, "resistivity_times_mean_free_path_along_best_axis_1e-16_ohm_m2": 9.24, "resistivity_times_mean_free_path_along_worst_axis_1e-16_ohm_m2": 10.3}, "structure": {"cell": {"a": 5.209, "c": 8.564}, "sites": [["Sc", "4f", "1/3", "2/3", 0.0626], ["Tc", "2a", 0, 0, 0], ["Tc", "6h", 0.8277, 0.6554, 0.25]], "relaxed_in": "r²SCAN", "starting_structure": "a calculated one from the Materials Project"}, "ground_state": {"method": "r²SCAN", "program": "dft", "energy_above_hull_meV_per_atom": 0, "magnetic_order": "none"}, "notes_on_the_results": {"notes": ["The plasma frequency is 4.34 eV in the ab plane and 4.38 along c, with a root mean square of 4.35. On their own k-mesh, these sums have 1.08 states per eV and atom at the Fermi level.", "The resistivity times λ is 10.3 × 10⁻¹⁶ Ω m² in the ab plane and 9.24 along c, with a harmonic mean of 9.91."]}, "run_times": {"this_property": ["r²SCAN single point with band energies (12 atoms, 320 k-points, bands at 48 k-points): 19 s on 4 vCPUs (AMD EPYC).", "r²SCAN single point with band energies, 25 runs (12 atoms, 320 k-points): from 14 s (bands at 105 k-points) to 59 s (bands at 1,003 k-points) on 16 vCPUs (AMD EPYC), summing to 13 min.", "BoltzTraP2, band interpolation and Boltzmann transport, 5 runs (12 atoms, 13 bands): from 11 s (48 irreducible k-points) to 41 s (1,440 irreducible k-points) on 4 vCPUs (Intel Xeon), summing to 95 s.", "BoltzTraP2, band interpolation and Boltzmann transport, 2 runs (12 atoms, 13 bands): 2.1 min (3,744 irreducible k-points) and 14 min (10,032 irreducible k-points) on 32 vCPUs (AMD EPYC).", "Together these used 12 vCPU-hours."]}}